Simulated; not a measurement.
{"step": "cyclo[C(CH3)(O)CHCHCHCH]* → CH3C(O)CHCHCHCH*", "face": "Rh(111)", "about": "Part of a network of reactions for the thermal atomic layer deposition of Rh on itself. The slab was cut from the crystal at rev-vdW-DF2's lattice (a = 3.811 Å), and is 6.6 Å thick, with its lowest 50% of atoms held. In rev-vdW-DF2's tests of this slab with Cl, CO and an adatom, a finer k-mesh than the energies' moved an energy of adsorption by up to 0.01 eV (0.6%), a wider cell (where the site was the same) by 0.04 eV (2.1%), and more held layers by 0.06 eV (3.0%), where the percentages are of those energies' mean size. The clean slab has no moment in rev-vdW-DF2, but r²SCAN+rVV10 has a magnetic state that is 3 meV an atom lower, which isn't used.", "method": "Plane-wave PAW DFT in our DFT code. rev-vdW-DF2 made the structures and vibrations, from starts that learned potentials proposed, and r²SCAN+rVV10, optB88-vdW and RPBE are single points on those structures. optB88-vdW is close kin to rev-vdW-DF2, so their agreement shows little, and RPBE has no dispersion, so it binds large fragments too weakly. A star marks what is adsorbed. Each fragment is alone in its cell on a clean face, where a film that grows is crowded and rough. Energies are electronic, with no zero-point energy unless they say so. The slab is Rh64, with its lowest 32 atoms held, in a cell of 1.01 nm² by 25 Å, with a dipole correction. Its k-mesh is 2×2 shifted for structures and 3×3 shifted for energies, which are extrapolated from a Gaussian smearing of 0.2 eV. Each energy had a search for lower electronic states. rev-vdW-DF2's also tested for a magnet, and the other methods have spin only where it found one. Wavenumbers are with the slab held still, so by the reduced mass the stretch of a bond to one of its atoms is too low, by up to about half where that atom is much the lighter. Reactants and products are each at their lowest found, and apart, from runs that aren't among those timed here. Atoms count as bonded within 1.22 times the sum of their covalent radii plus 0.1 Å, and hollows of different stacking aren't told apart.", "search": "The learned potential PET-MAD began 18 scans and 40 guesses with the bonds half made, and refined the lowest, which it also tried at 24 other places. Another learned potential climbed from 32 copies of the lowest tops. DFT tried 1 of the lowest paths, and a lower one may exist. Moves between sites and conformers are taken to be faster than the step. One calculator jumped between all these structures, which is the likely cause of any warning on its trajectory's energy.", "known_errors": ["Against 15 barriers of small molecules on Ru, Rh, Ir and NiAl, derived from measurements (three are those of functionals that match molecular beams, one of them RPBE), the mean absolute error was 0.41 eV (46% of the mean size) in rev-vdW-DF2, 0.50 (55%) in r²SCAN+rVV10, 0.35 (39%) in optB88-vdW and 0.16 (18%) in RPBE. On average rev-vdW-DF2 put the 7 from the gas 0.56 eV (77%) too low, the 5 splittings on the surface 0.29 eV (31%) too low and the 3 recombinations 0.28 eV (22%) too high. In rev-vdW-DF2, 29 differences between them of over 0.2 eV (0.87 on average) were 58% off, and 86% had the right sign. So rev-vdW-DF2 missed our pass mark (0.2 eV and 25%, with differences under 50% off and 85% right in sign). RPBE met it. Trends between faces are barely tested. No measured case had a halogen, a precursor or a large ligand, or was on Mo or a silicide.", "A random 162 steps were searched again on PET-MAD alone, about three times as hard and from another seed. In rev-vdW-DF2 its top was over 0.1 eV lower (about 14% of a typical barrier) in 24, and that much higher in 11. Only 10 of the lower ones were converged saddles that lead to the products, and those were at most 0.5 eV lower.", "As a test of the program alone, VASP made r²SCAN+rVV10 single points on the same structures for 1099 steps of smaller fragments without spin. Its barriers differed from our DFT code's by a mean 0.004 eV (0.6% of their mean size), and by at most 0.03."], "outcome": "The top is a saddle that was converged on DFT's forces, with a negative curvature along its mode. DFT relaxations from its two sides gave the structures before and after it. Those could stop at 0.05 eV/Å, so either may be a shelf and no true minimum.", "top_above_the_reactants_eV": {"rev-vdW-DF2": 0.7, "r²SCAN+rVV10": 0.7, "optB88-vdW": 0.69, "RPBE": 0.7, "range": "0.01 eV, 1% of their mean size (0.01 eV without RPBE)"}, "reaction_energy_eV": {"rev-vdW-DF2": -0.39, "r²SCAN+rVV10": -0.55, "optB88-vdW": -0.37, "RPBE": -0.23, "range": "0.32 eV, 83% of their mean size (0.18 eV without RPBE)", "signs": "agree"}, "rates": {"about": "By transition-state theory, at kT/h over the highest in free energy of the top and the two sides, with no tunnelling, diffusion or count of equivalent paths. Where two fragments meet, a constant is per site, and is to be multiplied by both coverages. The adsorbate's atoms vibrate harmonically on a rigid slab, with imaginary modes and those under 50 cm⁻¹ raised to that, which understates the entropy of what is loosely bound.", "°C": [200, 300, 400], "forward": {"rev-vdW-DF2_zero_point_change_to_the_top_eV": -0.07, "rev-vdW-DF2_prefactor_over_the_top_at_300_°C_per_s": "1.6e+13", "log10_rate_constant_per_s": {"rev-vdW-DF2": [6.5, 7.7, 8.6], "r²SCAN+rVV10": [6.4, 7.7, 8.5], "optB88-vdW": [6.6, 7.8, 8.7], "RPBE": [6.5, 7.7, 8.6], "range": [0.2, 0.1, 0.2], "range_without_RPBE": [0.2, 0.1, 0.2]}}, "backward": {"rev-vdW-DF2_zero_point_change_to_the_top_eV": -0.02, "rev-vdW-DF2_prefactor_over_the_top_at_300_°C_per_s": "9.7e+12", "log10_rate_constant_per_s": {"rev-vdW-DF2": [1.6, 3.6, 5.0], "r²SCAN+rVV10": [-0.2, 2.1, 3.8], "optB88-vdW": [2.0, 3.9, 5.3], "RPBE": [3.4, 5.1, 6.3], "range": [3.6, 3.0, 2.5], "range_without_RPBE": [2.2, 1.8, 1.5]}}}, "in_rev-vdW-DF2": {"apart": {"cyclo[C(CH3)(O)CHCHCHCH]*": "O to 1 Rh; C to 1 Rh (×4)", "CH3C(O)CHCHCHCH*": "C to 2 Rh; C to 1 Rh (×4); O to 2 Rh"}, "along_the_path": {"before": {"eV_against_the_top_on_the_structures_mesh": -0.66, "parting_C5–C13_Å": 1.56, "bonded": "O to 1 Rh; C to 1 Rh (×4)"}, "top": {"eV_against_the_top_on_the_structures_mesh": 0.0, "parting_C5–C13_Å": 2.12, "bonded": "O to 1 Rh; C to 1 Rh (×4)"}, "after": {"eV_against_the_top_on_the_structures_mesh": -0.68, "parting_C5–C13_Å": 3.13, "bonded": "O to 1 Rh; C to 1 Rh (×3); C to 3 Rh"}}, "at_the_top": {"bonds_to_the_slab_Å": {"O6–Rh(s)": [2.04], "C7–Rh(s)": [2.12], "C9–Rh(s)": [2.27], "C11–Rh(s)": [2.13], "C13–Rh(s)": [2.01]}, "own_bonds_Å": {"C1–C5": 1.52, "C5–O6": 1.3, "C5–C7": 1.5, "C7–C9": 1.42, "C9–C11": 1.46, "C11–C13": 1.46}, "bader_charge_e": -0.47, "bader_charges_e": {"C1": 0.03, "C5": 0.72, "O6": -1.03, "C7": -0.08, "C9": -0.09, "C11": -0.08, "C13": -0.21}, "work_function_eV": {"clean": 5.43, "with_it": 4.42}, "d_band_centre_of_the_bonded_atoms_when_clean_eV": -1.77, "largest_move_of_a_slab_atom_Å": 0.14, "wavenumbers_cm-1": "434i 79 96 112 185 221 231 285 339 383 448 494 532 572 583 705 755 777 810 847 906 926 951 987 1016 1054 1118 1135 1262 1277 1305 1334 1365 1419 1428 2932 2967 2996 2999 3009 3019 3047", "structure_Å": "C1 0.00 0.00 4.06; H2 0.30 0.88 4.66; H3 0.77 -0.77 4.18; H4 -0.96 -0.37 4.45; C5 -0.10 0.42 2.61; O6 1.05 0.74 2.09; C7 -1.29 1.26 2.22; H8 -1.24 2.30 2.56; C9 -2.53 0.57 2.12; H10 -3.48 1.05 2.39; C11 -2.41 -0.89 2.10; H12 -3.11 -1.46 2.73; C13 -1.05 -1.34 1.91; H14 -0.71 -2.21 2.50; Rh(s) 1.09 1.15 0.08; Rh(s) -1.63 1.21 0.14; Rh(s) -2.98 -1.18 0.07; Rh(s) -0.26 -1.20 0.06"}}, "run_times": ["a search for a fragment's poses with the learned potential PET-MAD (78 atoms): 1,155 s on 16 vCPUs (Intel Xeon).", "a search for a step's saddles with the learned potential PET-MAD (78 atoms): 895 s on 16 vCPUs (Intel Xeon).", "rev-vdW-DF2 search for a saddle and its ends in our DFT code, with the learned potential PET-MAD choosing the steps (78 atoms): 518 s on 16 vCPUs (AMD EPYC).", "rev-vdW-DF2 relaxation of a slab in our DFT code (64 atoms): 27 s on 16 vCPUs (AMD EPYC).", "rev-vdW-DF2 single point on a slab in our DFT code, with a search for lower electronic states, 3 runs (64 to 78 atoms): 18 to 477 s each on 16 vCPUs (AMD EPYC).", "r²SCAN+rVV10 single point on a slab in our DFT code, with a search for lower electronic states, 2 runs (64 to 78 atoms): 101 to 349 s each on 16 vCPUs (AMD EPYC).", "optB88-vdW single point on a slab in our DFT code, with a search for lower electronic states, 2 runs (64 to 78 atoms): 40 to 49 s each on 16 vCPUs (AMD EPYC).", "RPBE single point on a slab in our DFT code, with a search for lower electronic states, 2 runs (64 to 78 atoms): 29 to 88 s each on 16 vCPUs (AMD EPYC, Intel Xeon).", "searches for saddles and their ends with a learned potential, and not DFT (78 atoms): 15 s on one shared H100.", "rev-vdW-DF2 force constants of an adsorbate by finite differences in our DFT code, 3 runs (78 atoms): 597 to 826 s each on 16 vCPUs (AMD EPYC, Intel Xeon)."]}